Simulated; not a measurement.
{"formula": "SnF4", "space_group": "I4_1/amd", "property": "dielectric response", "method": {"name": "r²SCAN perturbation theory, at 0 K", "program": "dft", "known_error": "In our tests against measurements, in r²SCAN, electronic permittivities of main-group and closed-shell compounds were typically 4% too high (65 crystals), and static ones under 20 were 4% off (85, mostly measured at room temperature)."}, "notes": ["The indices and the reflectance, at normal incidence, hold well below the gap and above the vibrations, and the polarisability is by Clausius and Mossotti's relation. A single permittivity is a mean over directions, and the single index and the reflectance follow from the mean electronic permittivity. The principal indices are listed lowest first, and the birefringence is their spread.", "Tensors have x along a and y in the plane of a and b, and a Born tensor is that of the atom at its site's listed position, with a row for each direction of the field.", "The listed frequencies are harmonic, at Γ and transverse, with each degenerate set given once. Stability away from Γ wasn't calculated.", "The values leave out spin–orbit coupling.", "The remaining notes are on the crystal's structure and ground state.", "The gap of a halide in r²SCAN is typically 25 to 35% too narrow, by our tests."], "structure": {"origin_choice": 2, "cell": {"a": 6.36, "c": 5.83}, "sites": [["Sn", "4a", 0, 0.75, 0.125], ["F", "16h", 0, 0.0574, 0.1915]], "relaxed_in": "r²SCAN", "starting_structure": "a calculated one from the Open Quantum Materials Database"}, "values": {"static_permittivity": 7.92, "electronic_permittivity": 2.5, "ionic_permittivity": 5.43, "refractive_index": 1.58, "principal_refractive_indices": [1.531, 1.604, 1.604], "birefringence": 0.072, "reflectance_below_the_gap": 0.051, "electronic_polarisability_Å3_per_formula_unit": 4.68, "static_permittivity_tensor": [[7.7, 0, 0], [0, 7.7, 0], [0, 0, 8.37]], "electronic_permittivity_tensor": [[2.57, 0, 0], [0, 2.57, 0], [0, 0, 2.34]], "born_charges_e": [{"site": "Sn", "mean": 4.12, "tensor": [[4.28, 0, 0], [0, 4.28, 0], [0, 0, 3.8]]}, {"site": "F", "mean": -1.03, "tensor": [[-0.68, 0, 0], [0, -1.46, 0.31], [0, 0.33, -0.95]]}], "infrared_active_frequencies_cm-1": [179, 213, 301, 499, 500], "permittivity_that_each_adds": [2.8, 2.0, 0.01, 0.62, 0.01], "other_optical_frequencies_cm-1": [100, 114, 135, 141, 167, 204, 299, 317, 338, 375, 453, 538, 541, 565, 589], "highest_polar_longitudinal_frequency_cm-1": 597}, "ground_state": {"method": "r²SCAN", "program": "dft", "energy_above_hull_meV_per_atom": 7, "magnetic_order": "none"}, "notes_on_the_results": {"notes": ["Of the 5.43 that the ions add to the mean permittivity, 2.80 comes from the vibration at 179 cm⁻¹ (kinetic energy 83% F and 17% Sn), 2.00 from that at 213 cm⁻¹ (68% F and 32% Sn) and 0.62 from that at 499 cm⁻¹ (82% F and 18% Sn). The polar vibrations' mean frequency, weighted by what each adds and taken over inverse squares, is 201 cm⁻¹.", "The lowest optical vibration's kinetic energy is 100% F, and the highest one's 100% F.", "The structure's symmetry forbids piezoelectricity.", "The remaining notes are on the crystal's structure and ground state.", "The crystal lies 7 meV per atom above another structure of this formula, a measured one (COD 1528582) in space group I4/mmm."]}, "run_times": {"this_property": ["r²SCAN DFPT Γ-point phonons, permittivity and Born charges with their ground state (10 atoms, 72 k-points, further k-points of its own for the field's response): 53 s on 4 vCPUs (Intel Xeon)."]}}